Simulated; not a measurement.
{"material": "amorphous Si₈₄Mg₁₆ oxynitride with 69% N", "nominal_atomic_percent": {"Mg": 6.76, "N": 39.86, "O": 17.91, "Si": 35.47}, "how_its_cells_were_made": "The learned potential PET-MAD-S 1.6 cooled 6 melts of about 100 atoms (starting temperature 3900 to 4100 K) at 85 to 91 K/ps, with its pressure corrected to DFT's, to 45% of their starting temperature, and then to 300 K in a few ps. VASP, in r²SCAN+rVV10 without spin, then relaxed each glass's atoms and volume at 0 K. Springs kept the hot anions from pairing. So fast a quench leaves more disorder than a real glass has, and the composition may really crystallise or unmix.", "cell": "Number 1 of 6. One cell's values scatter about the glass's.", "atoms_in_the_cell": {"Mg": 6, "N": 40, "O": 18, "Si": 36}, "structure": {"method": "A learned potential's quench, last relaxed in r²SCAN+rVV10 by our DFT code.", "cubic_cell_side_angstrom": 10.567, "positions_angstrom": {"Mg": [[4.89, 9.43, 0.95], [2.87, 2.42, 8.35], [8.62, 1.6, 1.06], [6.34, 10.25, 4.06], [1.96, 2.9, 4.46], [7.57, 9.91, 7.21]], "N": [[7.47, 1.18, 8.43], [4.07, 2.8, 0.44], [0.26, 0.39, 10.18], [9.57, 10.04, 7.81], [8.1, 7.91, 8.28], [8.15, 10.2, 0.08], [2.41, 1.0, 4.82], [3.84, 7.16, 5.29], [5.25, 3.47, 2.76], [9.08, 5.83, 9.2], [4.65, 7.44, 0.52], [8.71, 3.54, 7.04], [3.78, 4.09, 4.72], [7.66, 6.04, 6.68], [3.93, 4.12, 8.62], [6.11, 8.5, 6.66], [5.29, 1.39, 4.72], [0.1, 0.3, 3.49], [6.74, 1.97, 0.58], [0.6, 9.89, 5.96], [1.58, 8.59, 3.85], [1.75, 7.21, 1.44], [2.49, 0.69, 1.4], [0.34, 5.84, 3.18], [9.36, 2.93, 9.72], [2.27, 3.58, 2.36], [5.88, 6.36, 8.83], [5.63, 4.79, 0.36], [0.46, 4.47, 8.11], [7.45, 7.36, 0.5], [0.59, 1.91, 7.75], [10.55, 7.06, 7.01], [10.03, 1.88, 5.56], [9.41, 8.62, 2.43], [4.09, 9.55, 5.13], [10.29, 3.33, 3.11], [0.34, 4.98, 0.48], [1.85, 6.68, 9.1], [3.73, 8.79, 7.93], [5.36, 10.38, 9.69]], "O": [[2.81, 0.6, 9.17], [3.91, 8.45, 2.69], [2.38, 5.56, 6.63], [8.54, 1.13, 3.01], [5.1, 5.35, 6.64], [6.56, 3.71, 5.28], [6.62, 3.78, 8.37], [2.55, 9.06, 10.4], [1.55, 2.66, 10.27], [9.86, 8.34, 10.13], [3.76, 5.93, 2.77], [8.18, 9.84, 4.75], [1.2, 9.04, 8.34], [2.96, 5.26, 0.38], [0.52, 4.18, 5.5], [6.66, 9.45, 2.21], [4.12, 0.85, 7.15], [8.67, 4.92, 4.65]], "Si": [[4.07, 4.32, 10.26], [5.66, 3.14, 1.09], [10.4, 3.27, 6.81], [0.6, 7.62, 2.71], [5.36, 3.03, 4.44], [3.77, 4.35, 2.97], [0.15, 8.81, 7.17], [1.22, 5.92, 7.67], [7.91, 8.84, 1.35], [4.48, 8.41, 6.38], [9.0, 6.55, 7.6], [6.76, 0.72, 9.94], [4.17, 10.41, 8.51], [5.92, 6.49, 0.0], [10.16, 4.72, 4.22], [6.68, 7.22, 7.57], [0.26, 1.96, 9.48], [3.94, 0.66, 5.44], [9.88, 1.78, 3.85], [7.77, 4.51, 5.96], [9.18, 10.01, 3.49], [3.53, 7.15, 1.7], [2.61, 2.3, 1.08], [1.61, 6.12, 0.13], [5.39, 4.83, 8.17], [3.75, 5.52, 5.77], [10.07, 4.53, 9.59], [7.92, 2.79, 8.37], [9.56, 9.91, 9.63], [1.98, 0.02, 10.55], [0.71, 4.44, 2.1], [10.44, 0.67, 6.74], [1.34, 10.26, 4.47], [8.59, 7.32, 9.83], [2.47, 8.27, 8.95], [3.28, 8.35, 4.19]]}}, "density": {"method": "The volume that VASP's r²SCAN+rVV10 gave after the learned potential's quench.", "known_error": "It was 4% from the measured density (root mean square) in 45 oxide glasses and dense films.", "g_per_cm3": 2.82}, "thermal_conductivity": {"method": "Calculated by the harmonic theory of Allen and Feldman, in r²SCAN+rVV10 without spin, by our plane-wave PAW DFT code. That relaxed the cell's atoms again at its volume, to 0.003 eV/Å, and found its force constants by perturbation theory, at 500 eV and Γ. They were interpolated to 4×4×4 wavevectors, with the long-ranged forces of the Born charges. A mode's diffusivity sums its couplings to the others by the heat flux, and we gave that sum's delta function a Gaussian's standard deviation of 1.7 meV, which is four spacings of the lower half of the modes. The modes have Bose–Einstein statistics, and the structure is frozen at every temperature. Anharmonicity, the long free paths of sound waves, any electrons' heat and a film's interfaces are left out.", "known_error": "It usually reads low, and it failed its check on films. For about 55 bulk oxide glasses at room temperature, it gave a median 0.8 of the measured value, and 0.65 to 1.1 for eight in ten. About a quarter of those were measured as diffusivities, which we multiplied by our own heat capacities. For 19 oxide and nitride films the median was 0.8 too, but that range was 0.5 to 1.6, and it predicted the changes between one laboratory's films no better than assuming none. In–Zn and In–Ga–Zn oxides read 0.45 to 0.75, and no oxide of Hf or Zr could be checked. Other temperatures are nearly unchecked, and the cold values can be much lower still, as Si₃N₄'s was at 100 K.", "cautions": ["Some of these results are doubtful; see the notes after them."], "at_300_k_w_per_m_k": 1.18, "along_x_y_and_z_at_300_k_w_per_m_k": [1.09, 1.29, 1.16], "by_temperature_w_per_m_k": {"100 K": 0.457, "150 K": 0.722, "200 K": 0.921, "250 K": 1.07, "300 K": 1.18, "400 K": 1.33, "500 K": 1.42, "600 K": 1.48}, "notes_on_the_results": {"cautions": ["In this cell, halving or doubling the Gaussian changes the value at 100 K by 11%."]}}, "dielectric_response": {"method": "Perturbation theory in r²SCAN+rVV10 by our DFT code, on a shifted 2×2×2 mesh, with the ions' part from the harmonic modes at Γ. One soft mode can dominate that part in a cell.", "known_error": "These weren't themselves checked against measurements. In 356 oxide cells both constants were a median 2% above those of a method in VASP, whose static constant erred by about 25% against measured oxides. That one was 1.6 to 1.8 times too high for five of nine films with much La or Zr, and only 0.4 to 0.6 of the four highest measured constants, those of Nb₂O₅, SrTa₂O₆, LaLuO₃ and a bismuth borate.", "electronic_dielectric_constant": 3.52, "static_dielectric_constant": 8.92, "mean_born_charges_e": {"Mg": 2.19, "N": -2.3, "O": -2.0, "Si": 3.19}}, "run_times": ["r²SCAN+rVV10 relaxation, perturbation theory with a field and Allen–Feldman sums in our DFT code (100 atoms): 413 s on 16 vCPUs (AMD EPYC)."]}